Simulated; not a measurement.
{"formula": "GdMoO4", "space_group": "I4_1/amd", "property": "band gap", "method": {"name": "HSE06, without phonons or spin–orbit coupling", "program": "dft", "known_error": "In our one test on a magnet of a 4d or 5d metal HSE06's gap was about 2 eV wider than the measured one, and in 44 magnetic insulators of 3d metals it missed by 0.7 eV on average."}, "notes": ["Whether the gap is direct is judged in the zone of the magnetic cell, which is twice as large as the crystal's primitive cell and folds its bands.", "HSE06 with spin–orbit coupling isn't set up here for magnets.", "An atomic sphere holds only a third to three quarters of a 4d or 5d ion's spin.", "The remaining notes are on the crystal's structure and ground state.", "The gap in r²SCAN+U may be too narrow, but a U on Mo or W can also open a gap in a crystal that is really a metal.", "r²SCAN+U can choose the wrong magnetic order, or give one to a crystal that really has none."], "caution": "Some of these results are doubtful; see the notes after them.", "values": {"band_gap_eV": 1.43, "gap_type": "indirect", "least_direct_gap_eV": 1.49, "band_gap_with_spin_orbit_eV": null, "sizes_of_the_largest_moments_within_atomic_spheres_μB": {"Gd": 6.89, "Mo": 0.44}}, "structure": {"origin_choice": 2, "cell": {"a": 7.276, "c": 6.691}, "sites": [["Gd", "4a", 0, 0.75, 0.125], ["Mo", "4b", 0, 0.25, 0.375], ["O", "16h", 0, 0.0654, 0.189]], "relaxed_in": "r²SCAN+U (U = 2.7 eV on Mo)", "starting_structure": "a guess, made by putting other elements into another crystal's structure, and relaxing or resizing it with learned potentials"}, "ground_state": {"method": "r²SCAN+U", "program": "dft", "energy_above_hull_meV_per_atom": 116, "band_gap_eV": 0.89, "magnetic_order": "antiferromagnetic"}, "notes_on_the_results": {"notes": ["HSE06 can hold up moments and open a false gap in a compound of a 4d or 5d metal that is really a metal, as many ruthenates and molybdates are."]}, "run_times": {"this_property": ["HSE06 single point with band energies (24 atoms, 3×3×3 k-mesh, bands at 8 k-points, spin-polarised): 65 s on 16 vCPUs (Intel Xeon)."]}}